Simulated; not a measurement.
{"formula": "BaYPdSe3", "space_group": "Pnma", "property": "plasma frequency and Fermi velocity", "method": {"name": "r²SCAN+rVV10", "program": "The DFT code and BoltzTraP2 26.3.1", "known_error": "In our tests on 28 metals, its plasma frequencies missed the measured ones by 13% in the median and were mostly too high, most of all in the magnets Fe and FeSn, at 1.7 and 2.6 times the measured."}, "notes": ["BoltzTraP2 interpolated the bands from 168 irreducible k-points. The sums over the Fermi surface are at 300 K, without spin–orbit coupling. The plasma frequency is Drude's, unscreened. All electrons are taken to have one mean free path λ, which isn't calculated. Correlations that make electrons heavier are left out."], "caution": "Some of these results are doubtful; see the notes after them.", "values": {"plasma_frequency_eV": 1.56, "rms_fermi_velocity_1e5_m_per_s": 3.59, "resistivity_times_mean_free_path_1e-16_ohm_m2": 72.9, "lowest_plasma_frequency_eV": 0.14, "highest_plasma_frequency_eV": 2.68, "resistivity_times_mean_free_path_along_best_axis_1e-16_ohm_m2": 24.8, "resistivity_times_mean_free_path_along_worst_axis_1e-16_ohm_m2": null}, "structure": {"cell": {"a": 14.128, "b": 4.212, "c": 10.764}, "sites": [["Ba", "4c", 0.2298, 0.25, 0.0435], ["Y", "4c", 0.0247, 0.25, 0.3325], ["Pd", "4c", 0.0067, 0.25, 0.9175], ["Se", "4c", 0.0989, 0.25, 0.5768], ["Se", "4c", 0.3508, 0.25, 0.7581], ["Se", "4c", 0.4052, 0.25, 0.3809]], "relaxed_in": "r²SCAN+rVV10", "starting_structure": "a calculated one from the Open Quantum Materials Database"}, "ground_state": {"method": "r²SCAN+rVV10", "program": "dft", "energy_above_hull_meV_per_atom": 48, "magnetic_order": "none"}, "notes_on_the_results": {"notes": ["The plasma frequency is 2.68 eV along b, 0.35 along c and 0.14 along a, with a root mean square of 1.56. On their own k-mesh, these sums have 0.19 states per eV and atom at the Fermi level.", "The resistivity times λ is 24.8 × 10⁻¹⁶ Ω m² along b, 1500 along c and 9300 along a, with a harmonic mean of 72.9. A product of over 999 isn't given as a value, since it is only rough, and the k-mesh's noise can make it far too low.", "A plasma frequency under 0.2 eV may be mostly the k-mesh's noise.", "Its free electrons move almost only along one direction. Such a metal often opens a gap by a Peierls distortion, which needs a larger cell or less symmetry than the relaxation allows."]}, "run_times": {"this_property": ["r²SCAN+rVV10 single point with band energies, 5 runs (24 atoms, 84 k-points): from 45 s (bands at 36 k-points) to 2.1 min (bands at 320 k-points) on 16 vCPUs (Intel Xeon), summing to 7.4 min.", "BoltzTraP2, band interpolation and Boltzmann transport, 3 runs (24 atoms): from 2 s (7 bands, 36 irreducible k-points) to 2 s (8 bands, 168 irreducible k-points) on 4 vCPUs (Intel Xeon), summing to 6 s.", "Together these used 2.0 vCPU-hours."]}}